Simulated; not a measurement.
{"formula": "Ba2ZrSe2S2", "space_group": "I4/mmm", "property": "shifts of the vibrations at Γ with pressure", "method": {"name": "harmonic modes at Γ, from force constants by displacements in r²SCAN+rVV10, in cells with 2% less and more volume, with the shape and atoms relaxed", "program": "The DFT code, with our own scripts for the modes and their slopes", "known_error": "In our tests on 14 insulators without moments, half of 62 measured slopes, all under 10 cm⁻¹ per GPa, were met within 0.4, and nine in ten within 1.1."}, "notes": ["A Grüneisen parameter is −d ln ν/d ln V, and a slope is that times the frequency over the bulk modulus, both at zero pressure and 0 K.", "In our tests, two codes' Grüneisen parameters differed by up to 0.15 for lines above 170 cm⁻¹, and mostly by up to 0.4 for those from 90 to 150, and none under 90 was compared. For a line near 90 cm⁻¹ that pressure softens fast, they were −5.9 and −4.4.", "Polar modes are taken at their transverse frequencies."], "caution": "The crystal's structure or ground state is in some doubt; see the notes after the results.", "structure": {"cell": {"a": 4.973, "c": 16.377}, "sites": [["Ba", "4e", 0, 0, 0.3614], ["Zr", "2a", 0, 0, 0], ["Se", "4e", 0, 0, 0.1654], ["S", "4c", 0, 0.5, 0]], "relaxed_in": "r²SCAN+rVV10", "starting_structure": "a calculated one, made by putting other elements into a structure from the Materials Project or the Crystallography Open Database and relaxing it with the learned potential PET-OMat"}, "values": {"highest_mode_slope_cm-1_per_GPa": 13.1, "highest_mode_gruneisen_parameter": 2.17, "least_gruneisen_parameter_of_modes_from_50_cm-1": 0.5, "modes": [{"frequency_cm-1": 60, "symmetry": "Eg", "allowed_in": "Raman", "gruneisen_parameter": 1.9, "slope_cm-1_per_GPa": 2.0, "kinetic_energy_and_motion": "Ba 95%"}, {"frequency_cm-1": 67, "symmetry": "Eu", "allowed_in": "infrared", "gruneisen_parameter": 1.9, "slope_cm-1_per_GPa": 2.1, "kinetic_energy_and_motion": "Se 69%, Ba 26%"}, {"frequency_cm-1": 81, "symmetry": "Eu", "allowed_in": "infrared", "gruneisen_parameter": 1.1, "slope_cm-1_per_GPa": 1.5, "kinetic_energy_and_motion": "Zr 71%, Ba 20%"}, {"frequency_cm-1": 89, "symmetry": "Eg", "allowed_in": "Raman", "gruneisen_parameter": 1.5, "slope_cm-1_per_GPa": 2.3, "kinetic_energy_and_motion": "Se 95%"}, {"frequency_cm-1": 106, "symmetry": "A1g", "allowed_in": "Raman", "gruneisen_parameter": 2.2, "slope_cm-1_per_GPa": 4.1, "kinetic_energy_and_motion": "Ba 100%"}, {"frequency_cm-1": 111, "symmetry": "A2u", "allowed_in": "infrared", "gruneisen_parameter": 3.1, "slope_cm-1_per_GPa": 5.9, "kinetic_energy_and_motion": "Ba 53%, Zr 19%, Se 19%"}, {"frequency_cm-1": 115, "symmetry": "Eu", "allowed_in": "infrared", "gruneisen_parameter": 1.7, "slope_cm-1_per_GPa": 3.4, "kinetic_energy_and_motion": "S 88%"}, {"frequency_cm-1": 142, "symmetry": "B2u", "allowed_in": "neither Raman nor infrared", "gruneisen_parameter": 0.6, "slope_cm-1_per_GPa": 1.6, "kinetic_energy_and_motion": "S 100%"}, {"frequency_cm-1": 160, "symmetry": "A2u", "allowed_in": "infrared", "gruneisen_parameter": 0.5, "slope_cm-1_per_GPa": 1.4, "kinetic_energy_and_motion": "Zr 64%, S 19%, Se 17%"}, {"frequency_cm-1": 189, "symmetry": "A1g", "allowed_in": "Raman", "gruneisen_parameter": 1.34, "slope_cm-1_per_GPa": 4.4, "kinetic_energy_and_motion": "Se 100%"}, {"frequency_cm-1": 197, "symmetry": "A2u", "allowed_in": "infrared", "gruneisen_parameter": 1.08, "slope_cm-1_per_GPa": 3.6, "kinetic_energy_and_motion": "S 61%, Se 38%"}, {"frequency_cm-1": 352, "symmetry": "Eu", "allowed_in": "infrared", "gruneisen_parameter": 2.17, "slope_cm-1_per_GPa": 13.1, "kinetic_energy_and_motion": "S 91%; stretches Zr–S"}], "bulk_modulus_GPa": 58, "percent_change_of_axes_for_1_percent_of_volume": {"a": 0.3, "c": 0.39}}, "ground_state": {"method": "r²SCAN+rVV10", "program": "dft", "energy_above_hull_meV_per_atom": 0, "magnetic_order": "none"}, "notes_on_the_results": {"notes": ["A separate calculation of its harmonic spectrum, by frozen waves, found no imaginary mode at its own wavevectors.", "The remaining notes are on the crystal's structure and ground state.", "At its size, the gap in r²SCAN+rVV10 is typically 20 to 40% too narrow, by our tests, and can be under half the real one."]}, "run_times": {"this_property": ["r²SCAN+rVV10 relaxation in a fixed cell, 5 runs (7 atoms, 243 k-points): from 7 s (2 steps) to 14 s (4 steps) on 16 vCPUs (AMD EPYC), summing to 47 s.", "r²SCAN+rVV10 finite-difference Γ-point phonons with their ground state, 3 runs (7 atoms, 243 k-points): 44 to 69 s each on 16 vCPUs (Intel Xeon), summing to 3.0 min.", "Together these used 60 vCPU-minutes."]}}